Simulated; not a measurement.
{"formula": "C8H4Cu2IN5", "space_group": "C2/c", "property": "effective masses", "method": {"name": "r²SCAN+rVV10 without spin–orbit coupling or phonons, as the bare bands' conductivity masses, averaged over each edge's carriers at 300 K", "program": "The DFT code and BoltzTraP2 26.3.1"}, "notes": ["A carrier's mass is the harmonic mean over directions.", "The distance to the next band is the least at one k-point, among the states within 0.1 eV of the edge.", "A density-of-states mass gives the effective density of states at 300 K, and can lie under the conductivity mass where a band isn't parabolic.", "Spin–orbit coupling on its heavy atoms can change the masses markedly.", "Values are capped at 50 mₑ. A heavier mass is only rough, and the interpolation's noise can make it far too light.", "Coordinates of k are in the reciprocal axes of the conventional cell.", "The remaining notes are on the crystal's structure and ground state.", "r²SCAN binds monovalent Cu in halides too weakly against divalent Cu and the metal, by 0.3 to 0.5 eV for each Cu atom in our tests against measurement. So it makes the real CuCl, CuBr and CuI unstable, and halides with less Cu too stable.", "r²SCAN+rVV10 puts Cu's and Ag's filled d levels too high, so such a compound's gap is typically 0.6 to 1.1 eV too narrow, and can close."], "caution": "Some of these results are doubtful; see the notes after them.", "structure": {"cell": {"a": 20.699, "b": 8.647, "c": 11.743, "beta": 110.87}, "sites": [["Cu", "8f", 0.1543, -0.003, 0.2318], ["Cu", "8f", 0.2488, 0.3317, 0.4077], ["C", "8f", 0.0182, 0.1441, 0.5848], ["C", "8f", 0.0405, 0.2411, 0.9595], ["C", "8f", 0.0512, 0.3402, 0.0591], ["C", "8f", 0.0877, 0.2362, 0.8991], ["C", "8f", 0.1092, 0.4343, 0.0958], ["C", "8f", 0.1458, 0.331, 0.937], ["C", "8f", 0.1562, 0.4305, 0.0359], ["C", "8f", 0.1932, 0.3275, 0.8704], ["N", "8f", 0.0656, 0.064, 0.6276], ["N", "8f", 0.1954, 0.2155, 0.7927], ["N", "8f", 0.2307, 0.1075, 0.2045], ["N", "8f", 0.2387, 0.4391, 0.8727], ["N", "8f", 0.2423, 0.2605, 0.7457], ["H", "8f", 0.0145, 0.342, 0.1057], ["H", "8f", 0.0786, 0.1587, 0.823], ["H", "8f", 0.1181, 0.5108, 0.1729], ["H", "8f", 0.2016, 0.504, 0.0661], ["I", "8f", 0.1364, 0.1875, 0.3998]], "relaxed_in": "r²SCAN+rVV10", "starting_structure": "a measured one from the Crystallography Open Database"}, "values": {"electron_mass_mₑ": 10, "electron_masses_by_direction_mₑ": {"at 14° from c": 8.3, "along b": 8.7, "at 14° from the normal to the bc plane": 17}, "electron_density_of_states_mass_mₑ": 9.4, "effective_density_of_conduction_states_at_300_K_per_cm3": 7.2e+20, "conduction_bottom_at": "zone-boundary point k = (1, 0, 0)", "distance_to_the_next_conduction_band_eV": 0.0, "hole_mass_mₑ": 15, "hole_masses_by_direction_mₑ": {"along b": 6.0, "at 12° from [101]": 44, "at 21° from [10−1]": "over 50"}, "hole_density_of_states_mass_mₑ": 11, "effective_density_of_valence_states_at_300_K_per_cm3": 9.3e+20, "valence_top_at": "near k = (0.36, 0, 0.34)", "distance_to_the_next_valence_band_eV": 0.0}, "ground_state": {"method": "r²SCAN+rVV10", "program": "dft", "energy_above_hull_meV_per_atom": 275, "magnetic_order": "none"}, "notes_on_the_results": {"notes": ["The valence band comes within 0.02 eV of its top at the zone-boundary point k = (1, 0, 0) too.", "Holes, whose edge lies at a point near k = (0.36, 0, 0.34): 5.96 mₑ along b, 44.0 at 12° from [101] and 72 at 21° from [10−1], with a harmonic mean of 14.7. Their band comes within 0.02 eV of that edge at the zone-boundary point k = (1, 0, 0), where the gap counts as direct. Their density-of-states mass, with all bands and valleys, is 11.2 mₑ. At the edge's own wavevector, the next band lies 0.02 eV lower. Among the states within 0.1 eV of the edge, that vertical distance falls to zero.", "The remaining notes are on the crystal's structure and ground state.", "Its volume ends 5% smaller than in the measured structure from which it began."], "on_the_method": {"known_error": "We have no test on bands as narrow as its electrons' and holes', whose masses depend strongly on the functional, and whose real carriers often hop as small polarons."}}, "run_times": {"this_property": ["r²SCAN+rVV10 single point with band energies, 6 runs (80 atoms, 12 k-points): from 9 s (bands at 1 k-point) to 3.3 min (bands at 320 k-points) on 16 vCPUs, summing to 10 min.", "BoltzTraP2, band interpolation and Boltzmann transport (80 atoms, 14 bands, 206 irreducible k-points): 4 s on 4 vCPUs (AMD EPYC).", "Together these used 2.8 vCPU-hours."]}}